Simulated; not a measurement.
{"formula": "BiSb7Te12", "space_group": "C2/m", "property": "point defect", "of": {"defect": "Te vacancy", "site": ["Te", "8j", 0.0341, 0.3754, 0.3547]}, "method": {"name": "DD-RSH-CAM supercell at one k-point, with the atoms held where r²SCAN+rVV10 left them after a search in PBEsol, and corrected for its size", "program": "VASP 6.6.1, with our DFT code for the band gap and the permittivities, and pydefect 0.10.1 for the correction", "known_error": "Seven anion vacancies' levels were 0.2 eV from measured ones on average."}, "notes": ["Those differ slightly, which adds to the error of any difference between the runs, and can by itself fail a check.", "The remaining notes are on the crystal's structure and ground state.", "The ground state's band edges weren't searched for again with spin–orbit coupling, so its gap with that may be too wide. The ground state's two gaps alone don't show whether spin–orbit coupling has inverted the bands.", "Without spin–orbit coupling, the gap in r²SCAN+rVV10 of a compound of Pb, Bi or Po can be far wider than the real one, as it is in PbTe and Bi₂Te₃.", "With spin–orbit coupling a gap in r²SCAN+rVV10 is usually too narrow, unless the bands are inverted, so it needn't be nearer the real one than the gap without."], "caution": "Some of these results are doubtful; see the notes after them.", "values": {"host_band_gap_eV": 0.33, "stable_charges": null, "transition_levels": [{"charges": "+2/0", "above_valence_band_eV": null, "below_conduction_band_eV": null}]}, "structure": {"cell": {"a": 14.898, "b": 17.192, "c": 11.474, "beta": 115.62}, "sites": [["Bi", "4i", 0.1035, 0, 0.8066], ["Sb", "4i", 0.3949, 0, 0.1879], ["Sb", "8j", 0.1004, 0.2498, 0.8055], ["Sb", "8j", 0.146, 0.375, 0.1919], ["Sb", "8j", 0.1477, 0.1257, 0.1908], ["Te", "2a", 0, 0, 0], ["Te", "2b", 0, 0.5, 0], ["Te", "4g", 0, 0.2499, 0], ["Te", "4i", 0.2198, 0, 0.6411], ["Te", "4i", 0.2852, 0, 0.3531], ["Te", "8j", 0.0341, 0.3754, 0.3547], ["Te", "8j", 0.0393, 0.1284, 0.3591], ["Te", "8j", 0.215, 0.2503, 0.6455], ["Te", "8j", 0.2491, 0.3741, -0.0004]], "relaxed_in": "r²SCAN+rVV10", "starting_structure": "an ordered model of a disordered alloy, made by putting other elements into a structure from the Materials Project or the Crystallography Open Database and relaxing it with the learned potential PET-OMat"}, "ground_state": {"method": "r²SCAN+rVV10", "program": "our DFT code", "energy_above_hull_meV_per_atom": 0, "magnetic_order": "none"}, "notes_on_the_results": {"notes": ["Charges from +2 to 0 were calculated, in a supercell of 80 atoms whose images lie 13.7 Å apart. There, at one mean-value k-point, away from Γ, VASP relaxed nine defect structures with PBEsol, and then, with r²SCAN+rVV10, the best at each charge that the defect held. A relaxation stops, often at its first step in the second functional, once it is predicted to gain under 4 meV more in the first or 8 meV in the second, and that gain is counted. One that runs out of steps may have up to 50 meV left. The size correction (after Kumagai and Oba) uses a static permittivity of 24 to over 200 by axis, from our DFT code's perturbation theory with r²SCAN. That functional gives this crystal a direct gap of only 0.34 eV, so the permittivity is a rough one, from a coarse k-mesh that avoids the points of high symmetry. Of three sites it is on the one that is lowest at a charge of +2, by 0.04 and 0.28 eV in PBEsol. Its other charges were started only there, and on another site its levels may differ. Of the nine sites that Te has, only three were calculated.", "VASP then ran DD-RSH-CAM on three of the defect's structures and on the perfect cell, with the atoms held. Those are the states that were stable in r²SCAN or might become so, and the hybrid hasn't tested any other charge. The valence-band top is the perfect cell's highest level, moved by r²SCAN's step from its k-point to the true top, and the gap of 0.3 eV is DD-RSH-CAM's by our DFT code. These values leave out spin–orbit coupling, which narrows the ground state's gap by 0.14 eV. DD-RSH-CAM's share of exact exchange falls from 100% at short range to 3% at long range, which is the inverse of the crystal's electronic permittivity, and is half way between at 0.4 Å.", "As the Fermi level rises through the gap, the defect's charge seems to go from +2 to 0. (+2/0) isn't settled: at a charge of +1, not every starting structure settled in the search for a distortion that traps its electron. Whatever that state's energy, the charges +2 and 0 cross 0.20 eV above the valence-band top and 0.14 eV below the conduction-band bottom. The charge of 0 may not be stable at all, since the state at a charge of +1 may lie lower. No negative state was found to be stable in the gap.", "Counting from the valence-band top, the study from r²SCAN+rVV10's energies, in HSE06's gap of 0.5 eV, has (+2/0) at 0.17 eV. That puts (+2/0) 0.32 eV below HSE06's conduction-band bottom.", "At a charge of +2, its 3 nearest Sb (at first 2.98 to 3.02 Å away) move about 0.2 Å outwards. At a charge of 0, its 3 nearest Sb (at first 2.98 to 3.02 Å away) move by up to 0.2 Å outwards and 0.3 Å inwards.", "No run was made at a negative charge, since the search stops where PBEsol shows no level of the defect's own for more electrons, so such a state isn't ruled out. Not every starting structure settled in the search for a distortion that traps an electron at a charge of +2, so a lower state at a charge of +1 may have been missed.", "These further numbers aren't settled. By DD-RSH-CAM's own states, at +2, +1 and 0, (+2/+1) lies 0.02 eV inside the conduction band.", "The study in r²SCAN has these doubts, which the hybrid hasn't tested. A separate search, for the crystal's doping limits, found this defect lower, with a formation energy at the valence-band top of 2.09 eV at a charge of −2, though perhaps on another site. So a stable charge or a level may be missing or wrong here."]}, "run_times": {"this_property": ["Our DFT code, r²SCAN DFPT permittivity and Born charges with their ground state (40 atoms, 36 k-points, further k-points of its own for the field's response): 40 min on 16 vCPUs (AMD EPYC).", "Our DFT code, RPA@r²SCAN dielectric matrix at one q-point with its ground state (40 atoms, 1 k-point, 5,527 empty bands, 100 eV screening cutoff): 25 min on 16 vCPUs (AMD EPYC).", "Our DFT code, DD-RSH-CAM single point (40 atoms, 4 k-points): 5.2 min on 32 vCPUs (AMD EPYC).", "Our DFT code, DD-RSH-CAM's screened stand-in single point with band energies (40 atoms, 4 k-points, bands at 5 k-points): 15 min on 32 vCPUs (AMD EPYC).", "Our DFT code, r²SCAN single point (40 atoms, 8 k-points): 31 s on 4 vCPUs (Intel Xeon).", "Our DFT code, r²SCAN single point (40 atoms, 36 k-points): 30 s on 16 vCPUs (AMD EPYC).", "Our DFT code, r²SCAN single point with band energies, 4 runs (40 atoms, 3×3×3 k-mesh): from 37 s (bands at 30 k-points) to 77 s (bands at 59 k-points) on 16 vCPUs (AMD EPYC), summing to 3.2 min.", "Our DFT code, r²SCAN single point with band energies (40 atoms, 18 k-points, bands at 4 k-points): 75 s on 4 vCPUs (Intel Xeon 6975P-C).", "Our DFT code, HSE06 single point with band energies (40 atoms, 4 k-points, bands at 5 k-points): 10 min on 32 vCPUs (AMD EPYC).", "Our DFT code, r²SCAN DFPT permittivity and Born charges with their ground state (40 atoms, 9 k-points): 3.4 min on one H100 GPU.", "Our DFT code, r²SCAN DFPT Γ-point phonons with their ground state (40 atoms, 9 k-points): 11 s on one H100 GPU.", "pydefect, finite-size charge corrections, 10 runs: 2 to 4 s each on 4 vCPUs (AMD EPYC), summing to 31 s.", "Its runs, timed or not, include those on the perfect crystal, and the semilocal search for the defect's structures."]}}